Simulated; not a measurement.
{"formula": "PbTe", "space_group": "Fm-3m", "property": "surface energy and band edges", "of": {"face": "(1 1 1)", "termination": "half a plane of Te, with Pb at 1.87 Å beneath it as cut"}, "method": {"name": "r²SCAN+rVV10 on a slab, with HSE06 for the band edges that are marked so", "program": "dft", "known_error": "In our tests on ten faces, ionisation energies were on average 0.4 eV off in HSE06 and 0.8 in r²SCAN, and up to 1.1 and 1.7 too low (MgO), and seven faces' affinities 0.3 and 0.4 eV off on average, and up to 0.9 and 1.2; the surface energy is untested."}, "notes": ["The cut leaves half of one plane on each side, and a face that ends in a whole plane can have very different values. The measurements needn't be of this ending.", "The cut breaks 16.4 Pb–Te (3.25 Å) bonds per nm², for the two new faces together.", "The slab is bare and stoichiometric. A learned potential (PET-OMat) chose its cut and starting positions, from which r²SCAN+rVV10 relaxed it, with its middle held. A reconstruction may have been missed.", "The remaining notes are on the crystal's structure and ground state.", "The ground state's two gaps alone don't show whether spin–orbit coupling has inverted the bands.", "Without spin–orbit coupling, the gap in r²SCAN+rVV10 of a compound of Pb, Bi or Po can be far wider than the real one, as it is in PbTe and Bi₂Te₃.", "With spin–orbit coupling a gap in r²SCAN+rVV10 is usually too narrow, unless the bands are inverted, so it needn't be nearer the real one than the gap without."], "caution": "Some of these results are doubtful; see the notes after them.", "structure": {"cell": {"a": 6.492}, "sites": [["Pb", "4a", 0, 0, 0], ["Te", "4b", 0.5, 0.5, 0.5]], "relaxed_in": "r²SCAN+rVV10", "starting_structure": "a measured one from the Crystallography Open Database", "slab": {"atoms": 24, "thickness_A": 22.5, "surface_cell": {"a": 4.59, "b": 7.95, "gamma": 90.0}}}, "values": {"surface_energy_J_per_m2": 0.6, "ionisation_energy_eV": 5.2, "electron_affinity_eV": 4.19, "ionisation_energy_hse06_eV": 5.3, "electron_affinity_hse06_eV": 4.15, "gap_at_face_eV": 1.02, "tensile_surface_stress_averaged_over_directions_N_per_m": 0.3, "outer_atoms_move_out_from_slab_middle_A": {"Te": 0.02}}, "measured": ["The measured electron affinity is 4.6 ± 0.3 eV, by photoemission (Spicer and Lapeyre, Physical Review, 1965).", "A measured value depends on the face, and on how clean and flat the surface was.", "Measured on PbTe (Fm-3m): electron affinity 4.6 eV.", "Measured on TePb (Fm-3m): electron affinity 4.6 eV (photoemission).", "Measured on PbTe (Fm-3m): ionisation energy 5 eV (sum of gap and electron affinity).", "Measured on PbTe (Fm-3m): ionisation energy 4.9 eV (photoemission threshold)."], "ground_state": {"method": "r²SCAN+rVV10", "program": "dft", "energy_above_hull_meV_per_atom": 0, "magnetic_order": "none"}, "notes_on_the_results": {"notes": ["The values leave out spin–orbit coupling, which takes the crystal's gap from 1.02 to 0.09 eV, and can move both band edges. If it inverts the bands, the real face may have states that cross the gap.", "Another cut of this face gives 0.48 J/m²."]}, "run_times": {"this_property": ["The learned potential PET-OMat, screening and relaxations of candidate slabs, 3 runs (at most 128 atoms): from 19 s (1 face) to 57 s (8 faces) on 16 vCPUs, summing to 1.7 min.", "r²SCAN+rVV10 relaxation in a fixed cell, 2 runs (16 k-points, cell with vacuum): 33 s (10 atoms, 4 steps) and 47 s (14 atoms, 3 steps) on 4 vCPUs (AMD EPYC).", "r²SCAN+rVV10 relaxation in a fixed cell, 8 runs (cell with vacuum): from 39 s (16 atoms, 12 k-points, 4 steps) to 12 min (60 atoms, 6 k-points, 4 steps) on 16 vCPUs (AMD EPYC), summing to 23 min.", "r²SCAN+rVV10 single point, 12 runs: from 3 s (2 atoms, 200 k-points) to 42 s (22 atoms, 4 k-points, cell with vacuum) on 4 vCPUs (AMD EPYC), summing to 3.5 min.", "r²SCAN+rVV10 single point, 7 runs (cell with vacuum): from 31 s (44 atoms, 2 k-points) to 4.0 min (60 atoms, 8 k-points) on 16 vCPUs, summing to 9.7 min.", "r²SCAN+rVV10 single point with band energies, 5 runs (cell with vacuum): from 10 s (14 atoms, 25 k-points, bands at 17 k-points) to 5.8 min (60 atoms, 8 k-points, bands at 14 k-points) on 16 vCPUs, summing to 11 min.", "r²SCAN+rVV10 single point with band energies, 2 runs (2 atoms, bands at 1 k-point): 2 s (6×6×6 k-mesh) and 2 s (5×5×5 k-mesh) on 4 vCPUs (AMD EPYC).", "HSE06 single point with band energies (2 atoms, 6×6×6 k-mesh, bands at 1 k-point): 7 s on 16 vCPUs (Intel Xeon).", "HSE06 single point, 4 runs (cell with vacuum): from 38 s (10 atoms, 9 k-points) to 8.3 min (22 atoms, 4 k-points) on 16 vCPUs (AMD EPYC), summing to 15 min.", "HSE06 single point (44 atoms, 2 k-points, cell with vacuum): 11 min on 32 vCPUs (AMD EPYC).", "Together these used 22 vCPU-hours.", "These runs were for 5 cuts of its faces together."]}}